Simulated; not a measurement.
{"formula": "SrZn(OH)4·H2O", "space_group": "P-1", "property": "effective masses", "method": {"name": "r²SCAN without spin–orbit coupling or phonons, as the bare bands' conductivity masses, averaged over each edge's carriers at 300 K", "program": "The DFT code and BoltzTraP2 26.3.1", "known_error": "We have no test on bands as narrow as its holes', whose masses depend strongly on the functional, and whose real carriers often hop as small polarons, while in our tests the electrons' masses of 12 semiconductors were 8% off HSE06's."}, "notes": ["A carrier's mass is the harmonic mean over directions.", "The distance to the next band is the least at one k-point, among the states within 0.1 eV of the edge.", "Coordinates of k are in the reciprocal axes of the conventional cell.", "The remaining notes are on the crystal's structure and ground state.", "The gap in r²SCAN is typically 20 to 30% too narrow, by our tests."], "structure": {"cell": {"a": 6.166, "b": 6.324, "c": 7.764, "alpha": 74.98, "beta": 65.69, "gamma": 71.86}, "sites": [["Sr", "2i", 0.058, 0.4071, 0.2523], ["Zn", "2i", 0.4049, 0.7608, 0.23], ["O", "2i", 0.1771, 0.7861, 0.106], ["O", "2i", 0.1829, 0.8961, 0.7098], ["O", "2i", 0.247, 0.3256, 0.9091], ["O", "2i", 0.2805, 0.5144, 0.4307], ["O", "2i", 0.3341, 0.0324, 0.3393], ["H", "2i", 0.0511, 0.017, 0.7782], ["H", "2i", 0.1813, 0.1985, 0.9255], ["H", "2i", 0.236, 0.8129, 0.9682], ["H", "2i", 0.234, 0.9575, 0.5692], ["H", "2i", 0.4194, 0.3987, 0.4448], ["H", "2i", 0.49, 0.0598, 0.3182]], "relaxed_in": "r²SCAN", "starting_structure": "a calculated one from the Materials Project"}, "values": {"electron_mass_mₑ": 0.47, "electron_masses_by_direction_mₑ": {"at 17° from the normal to the bc plane": 0.46, "at 24° from c": 0.48, "at 36° from the normal to the ac plane": 0.48}, "electron_density_of_states_mass_mₑ": 0.47, "effective_density_of_conduction_states_at_300_K_per_cm3": 8e+18, "conduction_bottom_at": "Γ", "distance_to_the_next_conduction_band_eV": 2.58, "hole_mass_mₑ": 6.1, "hole_masses_by_direction_mₑ": {"at 36° from the normal to the bc plane": 4.2, "at 39° from the normal to the ab plane": 6.8, "at 28° from a": 9.0}, "hole_density_of_states_mass_mₑ": 11, "effective_density_of_valence_states_at_300_K_per_cm3": 9.4e+20, "valence_top_at": "zone-boundary point k = (0, 0, 0.5)", "distance_to_the_next_valence_band_eV": 0.0}, "ground_state": {"method": "r²SCAN", "program": "dft", "energy_above_hull_meV_per_atom": 0, "magnetic_order": "none"}, "run_times": {"this_property": ["r²SCAN single point with band energies, 5 runs (26 atoms, 48 k-points): from 8 s to 14 s (both of those: bands at 320 k-points) on 16 vCPUs (AMD EPYC), summing to 56 s.", "BoltzTraP2, band interpolation and Boltzmann transport (26 atoms, 6 bands, 655 irreducible k-points): 8 s on 4 vCPUs (AMD EPYC).", "Together these used 15 vCPU-minutes."]}}